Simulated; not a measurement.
{"film": "amorphous InGaZnO₄", "guest": "Mg", "method": "Plane-wave PAW DFT in our DFT code, at Γ, in fixed periodic cells with one added atom of the guest. Many starts were proposed by a learned potential, and r²SCAN found every structure here, with a cutoff of 330 eV, coarse grids and a held total spin. Energies are single points at those structures, with a free spin and the program's search for lower electronic states, in r²SCAN, r²SCAN+rVV10 and PBEsol at 570 eV, and in HSE06 and DD-PBE0 at 510 eV. (The cutoffs are smooth, and the program's warnings quote their upper ends, 10% higher.) Another method may prefer another site, spin or path than r²SCAN's. DD-PBE0 is PBE0 with 1/ε∞ of exact exchange, here 0.25. A full shell with a wide gap was tested for a magnetic state only in r²SCAN. There is no spin–orbit coupling, and no thermal or zero-point term. A cell's highest filled and lowest empty Kohn–Sham levels are given where they lie at the guest, shifted for its images, which can put them outside the gap.", "cells": "The film is modelled by 6 periodic cells, with no surface, which were chosen from 8 for a low energy and a wide gap. First the learned potential PET-MAD-S 1.6 quenched them from the melt at a median rate of about 60 K/ps, with springs to keep hot anions from pairing. r²SCAN, in an earlier build of our DFT code, then aged each by keeping whichever of over 100 local disturbances lowered it, and r²SCAN+rVV10 relaxed it to zero stress. This record uses 3 of them.", "check_against_measurements": "We found no measured energy of solution or charge level to check these against. Ten ions' bonds in silica, two silicate glasses and As₂Se₃ were a mean of 3.7% from those in X-ray absorption, and mostly too long, which missed our mark of 3%. The measured ions have compensating charges nearby, which these lack, and six are in a glass of another composition.", "known_errors": "Cells scatter by a median 0.14 eV, and in 10 trials another seed's first search moved the stablest energy by a mean of 0.15 eV (each about 6% of a typical one), and at worst by 0.65 eV. In cells four times as large, 9 energies at charge +1 moved by a mean of 0.02 eV (about 1%), 16 at +2 by 0.10 eV (2%), and 10 at higher charges by 0.25 eV (5%), and at worst by 0.53 eV. About a tenth of charged sites have a potential that is centred away from the guest, and can be further off. VASP's r²SCAN, at the same structures, differed from 21 energies of solution by a mean of 0.04 eV (1.5%). A search twice as hard found a site over 0.1 eV lower for 16 of 81 charges, and ended that much higher for 3. Real films have rarer and deeper sites, and other defects, than a few small cells do, and their density may differ.", "film_alone": {"atoms_in_a_cell": {"Ga": 15, "In": 15, "O": 60, "Zn": 15}, "density_g_per_cm3": 6.12, "r²SCAN_permittivity_at_Γ_as_a_median_of_three_cells": {"static": 12.6, "optical": 3.97}, "gap_at_Γ_eV": {"r²SCAN": 1.51, "r²SCAN+rVV10": 1.47, "PBEsol": 0.96, "HSE06": 2.66, "DD-PBE0": 3.38}}, "definitions": "An energy of solution is that of moving one atom from its own crystal (hcp Mg, relaxed in each semilocal method on a dense mesh), or from the vacuum, to the lowest site found in a cell. Any electrons go to or from the middle of that method's gap. A real contact sets another Fermi level, and each eV higher adds the charge × 1 eV, so a negative energy needn't mean that the metal dissolves. A charge is the whole cell's, and needn't be the guest's oxidation state. Its images are corrected by Kumagai and Oba's scheme. Charges from 0 to +2 were tried. A learned potential relaxed over 100 starts in a cell, in its voids and its bonds, and at each charge r²SCAN relaxed the lowest few and some others. In cell 1 r²SCAN also started from low sites found there for Co, Pb and Ca. In cell 2 r²SCAN also started from low sites found there for Pt, Cu and Cd. In cell 3 r²SCAN also started from low sites found there for Au, Ni and Zn. The guest replaces no atom, so a slow reaction with the film could end lower. A charge has values only if r²SCAN leaves no loose electron, hole or spin in the film in at least half of the cells, though the film's own bonds may take up or give a pair of electrons. A level under 0 or over the gap lies in a band. Two of the film's atoms count as bonded up to 0.33 Å over their covalent radii's sum, unless both are Si, Ge, B or P and they share two or more N, O or C neighbours. A bond is listed as broken or made only if their distance also changes by over 0.5 Å, and a metal's contacts with metals, Si or Ge aren't listed.", "stablest_charge_at_mid-gap": {"r²SCAN": "+2", "r²SCAN+rVV10": "+2", "PBEsol": "+2", "HSE06": "+2", "DD-PBE0": "+2"}, "its_mean_energy_of_solution_eV": {"from_its_crystal": {"r²SCAN": -5.46, "r²SCAN+rVV10": -5.62, "PBEsol": -5.38}, "from_the_free_atom": {"r²SCAN": -7.17, "r²SCAN+rVV10": -7.44, "PBEsol": -7.09, "HSE06": -7.32, "DD-PBE0": -7.4}}, "methods_agree_on": {"the_sign_from_its_crystal": true, "the_sign_from_the_free_atom": true}, "by_charge": {"+2": {"mean_from_its_crystal_eV": {"r²SCAN": -5.46, "r²SCAN+rVV10": -5.62, "PBEsol": -5.38}, "mean_from_the_free_atom_eV": {"r²SCAN": -7.17, "r²SCAN+rVV10": -7.44, "PBEsol": -7.09, "HSE06": -7.32, "DD-PBE0": -7.4}, "r²SCAN_lowest_sites": {"cell 1": {"from_its_crystal_eV": -5.5, "charge_correction_in_that_eV": 0.44, "film's_bonds_changed": {"broken": {"Ga–O": 2, "Zn–O": 5}, "made": {"Ga–O": 2, "Zn–O": 3}}, "neighbours_Å": "O 2.00, O 2.05, O 2.10, O 2.15, O 2.15, O 2.46", "guest's_Bader_charge_e": 1.77, "cell's_moment_μB": 0, "atoms_within_3.6_Å_of_the_guest_xyz": "O -1.09 1.50 0.76; O 0.76 -1.41 -1.27; O 1.61 1.12 -0.75; O -1.34 -1.56 0.59; O -1.40 0.16 -1.62; O 1.26 0.45 2.06; Ga -0.44 -1.11 -2.83; In -2.92 -1.13 -0.80; Zn 1.14 3.00 -0.49; In -0.35 -3.20 -0.47; Ga -1.42 1.82 -2.31; In -0.08 2.24 2.40; Zn 3.26 0.39 -0.08; Ga 0.55 -0.72 3.34; Ga -2.76 2.12 0.46; O 3.21 -1.49 0.30; O 0.48 0.46 -3.51; Ga 2.46 -2.25 -1.28; O -1.60 -2.45 -2.08"}, "cell 2": {"from_its_crystal_eV": -5.56, "charge_correction_in_that_eV": 0.69, "film's_bonds_changed": {"broken": {"Ga–O": 2, "In–O": 7, "Zn–O": 7}, "made": {"Ga–O": 2, "In–O": 10, "Zn–O": 6}}, "neighbours_Å": "O 2.06, O 2.06, O 2.08, O 2.10, O 2.26", "guest's_Bader_charge_e": 1.76, "cell's_moment_μB": 0, "atoms_within_3.6_Å_of_the_guest_xyz": "O 0.34 -1.93 0.65; O -0.84 1.67 -0.88; O 2.00 0.54 0.21; O -1.10 0.94 1.52; O -0.53 -0.97 -1.97; Zn -1.89 0.52 -2.10; O -2.68 -1.24 -0.35; In -1.11 -2.69 -0.88; O 1.68 0.58 -2.57; Ga 2.49 -0.11 1.88; Ga -1.79 2.58 0.55; Ga 0.13 1.63 2.74; O 1.09 0.06 3.01; In 0.54 2.39 -2.33; Ga 0.74 -0.82 -3.28; In 3.24 -0.35 -1.47"}, "cell 3": {"from_its_crystal_eV": -5.31, "charge_correction_in_that_eV": 0.39, "film's_bonds_changed": {"broken": {"Ga–O": 5, "Zn–O": 3}, "made": {"Ga–O": 2, "Zn–O": 2}}, "neighbours_Å": "O 1.96, O 1.99, O 2.02, O 2.05", "guest's_Bader_charge_e": 1.75, "cell's_moment_μB": 0, "atoms_within_3.6_Å_of_the_guest_xyz": "O -0.45 -0.33 1.88; O -1.94 0.03 -0.46; O 0.99 1.52 -0.88; O 1.71 -1.07 -0.36; O -1.07 -2.59 -0.70; O -1.10 2.39 1.29; Ga -2.44 -1.69 0.04; In 2.89 0.83 -0.01; O 2.00 1.37 1.80; In 0.08 1.41 2.93; Ga 2.17 -2.33 0.93; Zn -2.38 0.27 2.30; In 0.04 3.32 -0.28; Zn 1.12 1.39 -2.82; In -2.31 0.74 -2.40; O -1.75 2.66 -1.58; Zn -2.92 2.03 0.15"}}}}, "charges_with_no_value": {"0": "In r²SCAN an electron lies in the film, away from the guest, in most or all of the cells.", "+1": "In r²SCAN an electron lies in the film, away from the guest, in most or all of the cells."}, "doubts": ["Some of these results are doubtful; see the notes after them."], "notes_on_the_results": {"doubts": ["At charge +2 in cell 2, the film ends 0.19 eV lower in r²SCAN once the guest is taken out again, and that gain isn't counted."]}, "run_times": ["the guest's starting places, by geometry alone, 3 runs: 5 s each on 4 vCPUs (AMD EPYC).", "relaxations with a learned potential, and not DFT, 18 runs (106 atoms): 6 to 19 s each on one shared H100.", "relaxations at each charge, in r²SCAN at the searches' cutoff, in our DFT code, 3 runs (106 atoms): 448 to 685 s each on 8 vCPUs (AMD EPYC).", "relaxations at each charge, in r²SCAN at the searches' cutoff, in our DFT code, 5 runs (106 atoms): 1 to 232 s each on 4 vCPUs (AMD EPYC, AMD EPYC 9755).", "relaxations of the film with the guest taken out, in r²SCAN at the searches' cutoff, in our DFT code, 6 runs (105 atoms): 71 to 352 s each on 4 vCPUs (AMD EPYC 9755).", "single points in r²SCAN, with the search for lower states, in our DFT code, 6 runs (105 atoms): 46 to 135 s each on 8 vCPUs (AMD EPYC 9755).", "single points in r²SCAN, then r²SCAN+rVV10, then PBEsol, with the search for lower states, in our DFT code, 6 runs (105 to 106 atoms): 70 to 119 s each on 8 vCPUs (AMD EPYC, AMD EPYC 9755, Intel Xeon).", "single points in HSE06, then DD-PBE0, with the search for lower states, in our DFT code, 3 runs (105 atoms): 19 to 26 s each on one H200.", "single points in HSE06, then DD-PBE0, with the search for lower states, in our DFT code, 3 runs (106 atoms): 16 to 21 s each on one H100.", "the free atom in r²SCAN, in our DFT code (1 atoms): 39 s on 8 vCPUs (AMD EPYC).", "the free atom in r²SCAN+rVV10, in our DFT code (1 atoms): 51 s on 8 vCPUs (AMD EPYC).", "the free atom in PBEsol, in our DFT code (1 atoms): 7 s on 8 vCPUs (AMD EPYC).", "the free atom in HSE06, in our DFT code (1 atoms): 27 s on 8 vCPUs (AMD EPYC).", "the free atom in DD-PBE0, in our DFT code (1 atoms): 26 s on 8 vCPUs (AMD EPYC).", "the guest's own crystal, relaxed in r²SCAN, in our DFT code (2 atoms): 18 s on 8 vCPUs (AMD EPYC).", "the guest's own crystal, relaxed in r²SCAN+rVV10, in our DFT code (2 atoms): 13 s on 8 vCPUs (AMD EPYC).", "the guest's own crystal, relaxed in PBEsol, in our DFT code (2 atoms): 9 s on 8 vCPUs (AMD EPYC)."]}